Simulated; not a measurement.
{"formula": "Ge2SiAs3", "space_group": "C2/m", "property": "effective masses", "method": {"name": "r²SCAN+rVV10 without spin–orbit coupling or phonons, as the bare bands' conductivity masses, averaged over each edge's carriers at 300 K", "program": "The DFT code and BoltzTraP2 26.3.1", "known_error": "In our tests against HSE06 with spin–orbit coupling, r²SCAN's mean masses were 8% off for the electrons of 12 semiconductors and 13% off for the holes of nine, which were mostly too light."}, "notes": ["A carrier's mass is the harmonic mean over directions.", "The distance to the next band is the least at one k-point, among the states within 0.1 eV of the edge.", "Coordinates of k are in the reciprocal axes of the conventional cell."], "caution": "The crystal's structure or ground state is in some doubt; see the notes after the results.", "values": {"electron_mass_mₑ": 0.45, "electron_masses_by_direction_mₑ": {"at 11° from the normal to the ab plane": 0.27, "along b": 0.41, "at 11° from a": 1.6}, "electron_mass_within_layers_mₑ": 0.35, "electron_density_of_states_mass_mₑ": 1.0, "effective_density_of_conduction_states_at_300_K_per_cm3": 2.6e+19, "conduction_bottom_at": "near k = (0.96, 0.45, −0.49)", "distance_to_the_next_conduction_band_eV": 0.26, "hole_mass_mₑ": 0.46, "hole_masses_by_direction_mₑ": {"along a": 0.21, "along b": 0.65, "normal to the ab plane": 3.9}, "hole_mass_within_layers_mₑ": 0.66, "hole_density_of_states_mass_mₑ": 1.2, "effective_density_of_valence_states_at_300_K_per_cm3": 3.5e+19, "valence_top_at": "zone-boundary point k = (1, 0, −0.5)", "distance_to_the_next_valence_band_eV": 0.36}, "structure": {"cell": {"a": 16.044, "b": 3.742, "c": 9.652, "beta": 104.11}, "sites": [["Ge", "4i", 0.0673, 0, 0.0931], ["Ge", "4i", 0.3684, 0, 0.5804], ["Si", "4i", 0.2604, 0, 0.7124], ["As", "4i", 0.0345, 0, 0.3311], ["As", "4i", 0.3354, 0, 0.319], ["As", "4i", 0.3435, 0, 0.9516]], "relaxed_in": "r²SCAN+rVV10", "starting_structure": "a calculated one from the Open Quantum Materials Database"}, "ground_state": {"method": "r²SCAN+rVV10", "program": "dft", "energy_above_hull_meV_per_atom": 2, "magnetic_order": "none"}, "notes_on_the_results": {"notes": ["The remaining notes are on the crystal's structure and ground state.", "At its size, the gap in r²SCAN+rVV10 is typically 20 to 40% too narrow, by our tests, and can be under half the real one."]}, "run_times": {"this_property": ["r²SCAN+rVV10 single point with band energies, 6 runs (12 atoms, 96 k-points): from 8 s (bands at 60 k-points) to 36 s (bands at 320 k-points) on 16 vCPUs (AMD EPYC), summing to 2.2 min.", "r²SCAN+rVV10 single point with band energies (12 atoms, 96 k-points, bands at 1 k-point): 12 s on 4 vCPUs (AMD EPYC).", "BoltzTraP2, band interpolation and Boltzmann transport (12 atoms, 5 bands, 682 irreducible k-points): 36 s on 4 vCPUs (AMD EPYC).", "Together these used 38 vCPU-minutes."]}}